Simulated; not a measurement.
{"formula": "C24H26N4O14", "space_group": "P-1", "property": "electric field gradients and quadrupole couplings", "method": {"name": "r²SCAN+rVV10", "program": "dft", "known_error": "In our tests on 74 crystals, 83 quadrupole couplings of various elements lay typically 10% from the measured ones, and within 25% four times in five, though small ones can be far off."}, "notes": ["The gradients are for atoms at rest. Vzz is the tensor's principal value of largest size. A coupling is the size of eQVzz/h, for the isotope's tabulated quadrupole moment Q (Stone, IAEA, INDC(NDS)-0833, 2021). A site's number counts its element's sites in the structure's order.", "Our tests had no ²H, and no ¹⁴N in a molecule. Where water or a CH₃, NH₃ or NH₄ group turns, a measured coupling is an average, and can be far smaller.", "The remaining notes are on the crystal's structure and ground state.", "In a crystal of molecules, the gap in r²SCAN+rVV10 was typically 35 to 45% narrower than by G₀W₀ in our tests."], "caution": "Some of these results are doubtful; see the notes after them.", "values": {"sites": {"C1": {"Vzz_1e21_V_per_m2": 4.08, "asymmetry": 0.17}, "C2": {"Vzz_1e21_V_per_m2": -2.7, "asymmetry": 0.91}, "C3": {"Vzz_1e21_V_per_m2": 2.74, "asymmetry": 0.72}, "C4": {"Vzz_1e21_V_per_m2": 2.75, "asymmetry": 0.71}, "C5": {"Vzz_1e21_V_per_m2": 3.74, "asymmetry": 0.31}, "C6": {"Vzz_1e21_V_per_m2": 1.97, "asymmetry": 0.57}, "C7": {"Vzz_1e21_V_per_m2": 1.07, "asymmetry": 0.64}, "C8": {"Vzz_1e21_V_per_m2": 3.37, "asymmetry": 0.16}, "C9": {"Vzz_1e21_V_per_m2": 2.81, "asymmetry": 0.18}, "C10": {"Vzz_1e21_V_per_m2": 1.05, "asymmetry": 0.76}, "C11": {"Vzz_1e21_V_per_m2": 3.5, "asymmetry": 0.67}, "C12": {"Vzz_1e21_V_per_m2": 3.62, "asymmetry": 0.45}, "H1": {"Vzz_1e21_V_per_m2": 2.74, "asymmetry": 0.03, "isotope": "2H", "quadrupole_coupling_size_MHz": 0.189, "highest_NQR_line_MHz": 0.144}, "H2": {"Vzz_1e21_V_per_m2": 2.8, "asymmetry": 0.03, "isotope": "2H", "quadrupole_coupling_size_MHz": 0.194, "highest_NQR_line_MHz": 0.146}, "H3": {"Vzz_1e21_V_per_m2": 2.77, "asymmetry": 0.03, "isotope": "2H", "quadrupole_coupling_size_MHz": 0.191, "highest_NQR_line_MHz": 0.145}, "H4": {"Vzz_1e21_V_per_m2": 2.81, "asymmetry": 0.03, "isotope": "2H", "quadrupole_coupling_size_MHz": 0.195, "highest_NQR_line_MHz": 0.147}, "H5": {"Vzz_1e21_V_per_m2": 2.75, "asymmetry": 0.05, "isotope": "2H", "quadrupole_coupling_size_MHz": 0.19, "highest_NQR_line_MHz": 0.145}, "H6": {"Vzz_1e21_V_per_m2": 2.76, "asymmetry": 0.04, "isotope": "2H", "quadrupole_coupling_size_MHz": 0.19, "highest_NQR_line_MHz": 0.145}, "H7": {"Vzz_1e21_V_per_m2": 1.86, "asymmetry": 0.12, "isotope": "2H", "quadrupole_coupling_size_MHz": 0.129, "highest_NQR_line_MHz": 0.101}, "H8": {"Vzz_1e21_V_per_m2": 2.83, "asymmetry": 0.05, "isotope": "2H", "quadrupole_coupling_size_MHz": 0.196, "highest_NQR_line_MHz": 0.149}, "H9": {"Vzz_1e21_V_per_m2": 2.74, "asymmetry": 0.03, "isotope": "2H", "quadrupole_coupling_size_MHz": 0.189, "highest_NQR_line_MHz": 0.143}, "H10": {"Vzz_1e21_V_per_m2": 2.8, "asymmetry": 0.05, "isotope": "2H", "quadrupole_coupling_size_MHz": 0.193, "highest_NQR_line_MHz": 0.148}, "H11": {"Vzz_1e21_V_per_m2": 3.44, "asymmetry": 0.13, "isotope": "2H", "quadrupole_coupling_size_MHz": 0.238, "highest_NQR_line_MHz": 0.186}, "H12": {"Vzz_1e21_V_per_m2": 1.31, "asymmetry": 0.12, "isotope": "2H", "quadrupole_coupling_size_MHz": 0.091, "highest_NQR_line_MHz": 0.071}, "H13": {"Vzz_1e21_V_per_m2": 3.64, "asymmetry": 0.11, "isotope": "2H", "quadrupole_coupling_size_MHz": 0.252, "highest_NQR_line_MHz": 0.196}, "O1": {"Vzz_1e21_V_per_m2": -22.2, "asymmetry": 0.67, "isotope": "17O", "quadrupole_coupling_size_MHz": 13.7, "highest_NQR_line_MHz": 3.84}, "O2": {"Vzz_1e21_V_per_m2": 12.3, "asymmetry": 0.02, "isotope": "17O", "quadrupole_coupling_size_MHz": 7.6, "highest_NQR_line_MHz": 2.28}, "O3": {"Vzz_1e21_V_per_m2": -22.1, "asymmetry": 0.65, "isotope": "17O", "quadrupole_coupling_size_MHz": 13.7, "highest_NQR_line_MHz": 3.83}, "O4": {"Vzz_1e21_V_per_m2": -13.9, "asymmetry": 0.74, "isotope": "17O", "quadrupole_coupling_size_MHz": 8.58, "highest_NQR_line_MHz": 2.37}, "O5": {"Vzz_1e21_V_per_m2": -14.0, "asymmetry": 0.2, "isotope": "17O", "quadrupole_coupling_size_MHz": 8.68, "highest_NQR_line_MHz": 2.58}, "O6": {"Vzz_1e21_V_per_m2": -13.2, "asymmetry": 0.4, "isotope": "17O", "quadrupole_coupling_size_MHz": 8.14, "highest_NQR_line_MHz": 2.37}, "O7": {"Vzz_1e21_V_per_m2": 11.7, "asymmetry": 0.04, "isotope": "17O", "quadrupole_coupling_size_MHz": 7.26, "highest_NQR_line_MHz": 2.18}, "N1": {"Vzz_1e21_V_per_m2": -2.24, "asymmetry": 0.09, "Vzz_axis": "at 62° to its shortest bond (to O)", "isotope": "14N", "quadrupole_coupling_size_MHz": 1.1, "highest_NQR_line_MHz": 0.853}, "N2": {"Vzz_1e21_V_per_m2": -8.11, "asymmetry": 0.3, "Vzz_axis": "at 60° to its shortest bond (to C)", "isotope": "14N", "quadrupole_coupling_size_MHz": 4.01, "highest_NQR_line_MHz": 3.31}}}, "structure": {"cell": {"a": 7.717, "b": 8.16, "c": 10.713, "alpha": 92.61, "beta": 70.8, "gamma": 83.03}, "sites": [["C", "2i", 0.0602, 0.174, 0.1153], ["C", "2i", 0.04, 0.1207, 0.7921], ["C", "2i", 0.0651, 0.1435, 0.4618], ["C", "2i", 0.1261, 0.8643, 0.4916], ["C", "2i", 0.145, 0.9026, 0.1716], ["C", "2i", 0.125, 0.8506, 0.8499], ["C", "2i", 0.1403, 0.2993, 0.4195], ["C", "2i", 0.1944, 0.0526, 0.1276], ["C", "2i", 0.1794, -0.0013, 0.7988], ["C", "2i", 0.2672, 0.7158, 0.4763], ["C", "2i", 0.2618, 0.7213, 0.8742], ["C", "2i", 0.3813, 0.0213, 0.7518], ["H", "2i", 0.0752, 0.358, 0.3534], ["H", "2i", 0.0978, 0.2907, 0.0786], ["H", "2i", 0.2354, 0.6503, 0.5661], ["H", "2i", 0.247, 0.8043, 0.1798], ["H", "2i", 0.2897, 0.276, 0.369], ["H", "2i", 0.1106, 0.3886, 0.5058], ["H", "2i", 0.2828, 0.5111, 0.9491], ["H", "2i", 0.3371, 0.0732, 0.1031], ["H", "2i", 0.2679, 0.6282, 0.3955], ["H", "2i", 0.4049, 0.7508, 0.4539], ["H", "2i", 0.4197, 0.2645, 0.9205], ["H", "2i", 0.3938, 0.0224, 0.4029], ["H", "2i", 0.4544, 0.3557, 0.0421], ["O", "2i", 0.043, 0.6096, 0.2464], ["O", "2i", 0.1857, 0.5978, 0.9331], ["O", "2i", 0.2494, 0.297, 0.6954], ["O", "2i", 0.4176, 0.3728, 0.9643], ["O", "2i", 0.4267, 0.7346, 0.8457], ["O", "2i", 0.453, 0.0893, 0.8221], ["O", "2i", 0.4657, 0.9591, 0.6302], ["N", "2i", 0.0855, 0.2807, 0.744], ["N", "2i", 0.1852, 0.008, 0.4555]], "relaxed_in": "r²SCAN+rVV10", "starting_structure": "a measured one from the Crystallography Open Database"}, "ground_state": {"method": "r²SCAN+rVV10", "program": "dft", "energy_above_hull_meV_per_atom": 277, "magnetic_order": "none"}, "notes_on_the_results": {"notes": ["By Löwdin's projections, N1's p orbital along the axis of Vzz holds 1.13 electrons, and the two across it 1.06 each on average; N2's p orbital along the axis of Vzz holds 1.53 electrons, and the two across it 1.17 each on average. These counts move charge from anions to cations, so they compare only between sites with like neighbours, and to about 0.03 electron. In our tests such counts followed large changes of a gradient, but not always those of about 10%.", "Where the asymmetry is near 1, Vzz's sign and axis say little.", "The remaining notes are on the crystal's structure and ground state.", "Its volume ends 9% smaller than in the measured structure from which it began. The calculation leaves out thermal and zero-point expansion."]}, "run_times": {"this_property": ["r²SCAN+rVV10 single point with electric field gradients (68 atoms, 72 k-points): 48 s on 16 vCPUs (Intel Xeon).", "r²SCAN+rVV10 single point (68 atoms, 72 k-points): 80 s on 16 vCPUs (Intel Xeon).", "Together these used 34 vCPU-minutes."]}}